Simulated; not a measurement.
{"formula": "BaCaMg2Si2", "space_group": "P-3m1", "property": "optical response and colour of a metal", "method": {"name": "r²SCAN", "program": "dft", "known_error": "In our tests on 21 metals, its reflectance near 633 nm missed the measured one by 4 percentage points in the median, but by 19 to 28 in copper, TiN and AuAl₂, and in an earlier test by 38 in VN."}, "notes": ["The spectrum is that of independent particles, without local fields or spin–orbit coupling. The free electrons' damping isn't calculated, but taken as 0.1 eV. The transitions between bands are smeared by 0.1 eV, and their lifetimes, which would smooth peaks and dips, are left out.", "A reflectance is a flat surface's at normal incidence, and the colour is that of its mirror reflection in daylight. They and ε are means over polarisations. The film is free-standing and has that mean ε, and the sunlight is AM1.5G. The sphere is far smaller than the wavelength, and a value for a range is a mean over photon energy.", "The lowest plasmon is taken as the first energy at which ε₁ rises through zero with an ε₂ under 2, or under 5 if that zero is sharp. The strongest peak of energy loss can lie far higher. Over 8 eV ε₁ often grazes zero, so the plasmon can be many eV wide, and another zero could have counted. Its energy hasn't been tested against measurement."], "structure": {"cell": {"a": 4.704, "c": 8.171}, "sites": [["Ba", "1a", 0, 0, 0], ["Ca", "1b", 0, 0, 0.5], ["Mg", "2d", "1/3", "2/3", 0.3237], ["Si", "2d", "1/3", "2/3", 0.7121]], "relaxed_in": "r²SCAN", "starting_structure": "a calculated one from the Alexandria database"}, "values": {"unscreened_plasma_energy_of_free_electrons_eV": 1.55, "polarisation_of_plasmon_and_onset": "none, as they are those of the mean ε", "lowest_plasmon_eV": 11.6, "interband_onset_eV": 0.45, "reflectance_percent": {"450 nm": 47, "550 nm": 45, "633 nm": 48, "650 nm": 47}, "permittivity_at_633_nm": {"ε1": 11, "ε2": 19}, "interband_ε2": {"0.5 eV": 1.1, "0.75 eV": 2.5, "1 eV": 5.4, "1.25 eV": 7.5, "1.5 eV": 14, "2 eV": 19, "3 eV": 15, "5 eV": 6.2}, "colour_CIELAB": {"L*": 73, "a*": 3, "b*": -1, "C*": 3}, "sunlight_absorbed_by_an_opaque_piece_percent": 56, "daylight_through_a_10_nm_film_percent": 27, "width_of_hyperbolic_range_eV": 0.0, "absorption_of_a_small_sphere_in_water_um2_per_um3": {"400 to 700 nm": 12, "700 to 1350 nm": 2.6}, "mean_interband_ε2_from_800_to_2500_nm": 6.2}, "ground_state": {"method": "r²SCAN", "program": "dft", "energy_above_hull_meV_per_atom": 65, "magnetic_order": "none"}, "notes_on_the_results": {"notes": ["The free electrons' plasma energy is 1.55 eV (1.5 across c and 1.6 along c). The mean ε₁ first rises through zero at 0.35 eV, but with an ε₂ of 5.7 that is too damped to count as a plasmon. The lowest zero that is sharp, or has little loss, is the plasmon at 11.60 eV.", "Up to 8 eV, the mean ε₂ of the transitions between bands has local peaks of 19 at 1.9 eV and 18 at 2.8 eV. It first reaches 1 at 0.45 eV. A clear window, in which it stays under 1 just above the plasmon, is looked for only where the plasmon lies under 5 eV.", "At 633 nm, depending on the polarisation, it reflects 49% across c and 45% along c, a contrast of 4 points.", "The absorption of a small sphere of it in water has no strong, clear peak between 0.5 and 5 eV, but rises to 85 μm² per μm³ by 5 eV. The sphere's plasmon needs ε₁ near −3.5 and a small ε₂.", "From 3.31 eV to 3.51 eV, ε₁ is negative for one polarisation and positive for another, and that is the widest of several such stretches. But to count as hyperbolic it has to be larger in size than ε₂ in both, and no such range is 0.05 eV wide. Within that stretch it comes nearest at 3.33 eV, where ε is 0.71 + 14i across c and −1.1 + 17i along c."]}, "run_times": {"this_property": ["r²SCAN single point with independent-particle optics (6 atoms, 450 k-points, 79 bands, k·p interpolation between the k-points): 44 s on 4 vCPUs (AMD EPYC)."]}}